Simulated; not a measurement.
{"formula": "LaCuSnS3", "space_group": "Pnma", "property": "refractive index and optical absorption", "method": {"name": "r²SCAN by independent particles, moved to HSE06's gap, without excitons, local fields, phonons or spin–orbit coupling", "program": "dft", "known_error": "In our tests on 54 crystals with direct gaps over 1.2 eV, it missed the refractive index measured below the gap by 3% on average, while Abbe numbers were about a quarter too high, and absorption near the edge was often only half the measured."}, "notes": ["r²SCAN misplaces the f levels of La, so the transitions from or to them are unreliable.", "The onsets share the error of HSE06's gap. In our tests on 80 compounds of Cu or Ag, HSE06 missed the measured gap by 0.35 eV on average, and was usually too narrow.", "The remaining notes are on the crystal's structure and ground state.", "r²SCAN puts Cu's and Ag's filled d levels too high, so such a compound's gap is typically 0.6 to 1.1 eV too narrow, and can close."], "caution": "Some of these results are doubtful; see the notes after them.", "values": {"refractive_index_at_long_wavelengths": 3.09, "electronic_permittivity": 9.55, "refractive_index_at_589_nm": 3.58, "refractive_index_at_589_nm_by_polarisation": {"along a": 3.5, "along b": 3.93, "along c": 3.27}, "birefringence_at_long_wavelengths": 0.316, "birefringence_at_589_nm": 0.662, "abbe_number": null, "onset_of_direct_absorption_at_1_per_μm_eV": 1.51, "onset_above_band_gap_eV": 0.04, "onset_of_direct_absorption_at_10_per_μm_eV": 2.43, "direct_absorption_at_589_nm_per_μm": 3.5, "efficiency_of_an_ideal_solar_cell_0.5_μm_thick_by_direct_absorption_percent": 30.0}, "structure": {"cell": {"a": 8.079, "b": 4.129, "c": 15.997}, "sites": [["La", "4c", 0.2385, 0.25, 0.0411], ["Cu", "4c", 0.1267, 0.25, 0.3703], ["Sn", "4c", 0.0984, 0.25, 0.7643], ["S", "4c", 0.0118, 0.25, 0.6004], ["S", "4c", 0.194, 0.25, 0.2253], ["S", "4c", 0.3764, 0.25, 0.4373]], "relaxed_in": "r²SCAN", "starting_structure": "a calculated one from the Open Quantum Materials Database"}, "ground_state": {"method": "r²SCAN", "program": "dft", "energy_above_hull_meV_per_atom": 48, "magnetic_order": "none"}, "notes_on_the_results": {"notes": ["Every transition is moved up by 0.29 eV, which makes the least direct gap 1.47 eV, as in HSE06. That is also its band gap.", "The transition across r²SCAN's least direct gap, at Γ, is allowed: its Kane energy 2|p|²/m is 1.50 eV, as a mean over polarisations (4.5 along a, 0.00 along b and 0.00 along c). That is summed over the 2 transitions within about 0.03 eV of the lowest. Another strong transition lies only 0.13 eV higher, and isn't counted.", "Some polarisation reaches 1 per μm at 1.47 eV, and at 2.37 eV all of them do, a spread of 0.90 eV. By axis, it is first reached at 1.47 eV along a, 1.70 eV along b and 2.37 eV along c.", "Up to 8 eV, the mean ε₂, smoothed by 0.1 eV, has a peak of 14 at 3.5 eV.", "Light of 589 nm lies above the direct gap, so the index there is the real part of a complex one, which we haven't tested and which can change fast with the wavelength. The mean index rises by 0.4993 from 656 to 486 nm, for an Abbe number of 5.2, which doesn't count, since the crystal absorbs at or near those wavelengths.", "Sunlight (AM1.5G) offers 30.1 mA/cm² above the band gap of 1.47 eV, of which a film 500 nm thick on a mirror, with no reflection at its front, absorbs 27.8. With only the radiative loss of a perfect absorber with that gap, a film's efficiency would be 30.0%."]}, "run_times": {"this_property": ["HSE06 single point with band energies (24 atoms, 30 k-points, bands at 5 k-points): 36 s on 32 vCPUs (AMD EPYC).", "r²SCAN single point with independent-particle optics (24 atoms, 36 k-points, 18-point k-mesh for the optics, 272 bands, k·p interpolation between the k-points): 2.1 min on 4 vCPUs (AMD EPYC).", "r²SCAN single point with independent-particle optics (24 atoms, 36 k-points, 1 k-point for the optics, 83 empty bands): 43 s on 4 vCPUs (AMD EPYC).", "Together these used 30 vCPU-minutes."]}}